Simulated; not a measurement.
{"formula": "C16H11NO2", "space_group": "P-1", "property": "orbital make-up of the electronic states", "method": {"name": "r²SCAN+rVV10, with Löwdin's projections of the states", "program": "our DFT code", "known_error": "In our tests on 61 crystals, our DFT code and VASP agreed within 0.05 eV on a centre and 1 point on a share nine times in ten, but another choice of orbitals often changes a share by 10 to 60% of itself, and typically moves a centre by 0.1 eV, or by 0.3 for an early metal's d and 0.7 for a metal's p."}, "notes": ["Our DFT code projects the states on free atoms' orbitals, made orthogonal by Löwdin's method, and our own script averages over energy, so counts and shares are approximate.", "A shell's centre is the mean energy of the middle 80% of its filled states, over all its element's atoms, and its marks are the means around their 10% and 90% points. Its count includes its share of the bonds, so a formally empty shell has one too.", "What a shell has below the lowest energy that is counted, as in the 2s bands of N, O and F, is left out, so its count can be short.", "Energies are from the valence-band top, and states are counted down to −12 eV. A shell may have gaps between its marks, so its centre is a mean and needn't be a level. Weight in a distant band can pull a mark far out, and the centre too.", "The shares of the highest filled and the lowest empty state are means over any states that are degenerate with them. Those within 0.3 eV can differ, since a flatter band nearby can outweigh that state.", "The rest of the states lies in shells that aren't named, such as most elements' outer s, or in no orbital, as between the atoms."], "caution": "The crystal's structure or ground state is in some doubt; see the notes after the results.", "values": {"filled_shells": {"C 2p": {"electrons_per_atom": 2.7, "centre_eV": -4.97, "lower_mark_eV": -9.5, "upper_mark_eV": -1.1}, "H 1s": {"electrons_per_atom": 0.7, "centre_eV": -5.93, "lower_mark_eV": -9.9, "upper_mark_eV": -3.0}, "O 2p": {"electrons_per_atom": 4.4, "centre_eV": -4.67, "lower_mark_eV": -9.0, "upper_mark_eV": -0.8}, "N 2p": {"electrons_per_atom": 3.6, "centre_eV": -3.74, "lower_mark_eV": -9.0, "upper_mark_eV": -1.4}}, "shares_within_0.3_eV_of_the_valence_band_top_percent": {"C 2p": 87, "N 2p": 8, "O 2p": 4, "the rest": 1}, "shares_within_0.3_eV_of_the_conduction_band_bottom_percent": {"C 2p": 78, "O 2p": 13, "N 2p": 6, "the rest": 3}, "shares_of_the_highest_filled_state_percent": {"C 2p": 91, "N 2p": 7, "O 2p": 2, "the rest": 1}, "shares_of_the_lowest_empty_state_percent": {"C 2p": 79, "O 2p": 13, "N 2p": 5, "the rest": 3}}, "structure": {"cell": {"a": 6.044, "b": 7.159, "c": 13.778, "alpha": 78.16, "beta": 78.51, "gamma": 76.49}, "sites": [["C", "2i", 0.0139, 0.1997, 0.3147], ["C", "2i", 0.0631, 0.7307, 0.5088], ["C", "2i", 0.0376, 0.3129, 0.8553], ["C", "2i", 0.0683, 0.7922, 0.7729], ["C", "2i", 0.1497, 0.1959, 0.5152], ["C", "2i", 0.1352, 0.7275, 0.6032], ["C", "2i", 0.1357, 0.26, 0.7631], ["C", "2i", 0.2053, 0.2019, 0.6104], ["C", "2i", 0.1901, 0.2834, 0.9234], ["C", "2i", 0.2997, 0.7128, 0.7815], ["C", "2i", 0.3668, 0.6468, 0.6132], ["C", "2i", 0.3697, 0.1811, 0.7364], ["C", "2i", 0.3825, 0.7142, 0.8741], ["C", "2i", 0.4255, 0.2059, 0.8987], ["C", "2i", 0.4488, 0.6383, 0.7008], ["C", "2i", 0.4804, 0.8457, 0.1948], ["H", "2i", 0.0469, 0.1534, 0.1633], ["H", "2i", 0.1427, 0.6194, 0.1281], ["H", "2i", 0.1931, 0.1358, 0.3205], ["H", "2i", 0.1282, 0.3257, 0.9967], ["H", "2i", 0.1965, 0.6685, 0.4523], ["H", "2i", 0.2911, 0.1264, 0.4642], ["H", "2i", 0.2485, 0.7795, 0.9324], ["H", "2i", 0.2979, 0.9007, 0.2147], ["H", "2i", 0.3724, 0.4244, 0.2919], ["H", "2i", 0.4648, 0.8109, 0.0456], ["H", "2i", 0.4824, 0.5938, 0.5494], ["O", "2i", 0.0306, 0.2747, 0.682], ["O", "2i", 0.4193, 0.3461, 0.1112], ["N", "2i", 0.4077, 0.1454, 0.6389]], "relaxed_in": "r²SCAN+rVV10", "starting_structure": "a measured one from the Crystallography Open Database"}, "ground_state": {"method": "r²SCAN+rVV10", "program": "our DFT code", "energy_above_hull_meV_per_atom": 232, "magnetic_order": "none"}, "notes_on_the_results": {"notes": ["The remaining notes are on the crystal's structure and ground state.", "Its volume ends 9% smaller and its cell's a ends 7% shorter than in the measured structure from which it began. The calculation leaves out thermal and zero-point expansion.", "In our tests on crystals of molecules, so narrow a gap in r²SCAN+rVV10 was typically 25 to 40% narrower than HSE06's, which may itself be too narrow."]}, "run_times": {"this_property": ["Our DFT code, r²SCAN+rVV10 single point with density of states (60 atoms, 60 k-points, 400-point k-mesh for the density of states): 4.6 min on 16 vCPUs (Intel Xeon)."]}}